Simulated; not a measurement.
{"formula": "V2Se3S", "space_group": "Pm", "property": "magnetocrystalline anisotropy and orbital moments", "method": {"name": "r²SCAN with spin–orbit coupling, in the projected form, by second variation, summed by tetrahedra, without the spins' canting", "program": "dft", "known_error": "On 20 ferromagnetic metals in our tests, given their measured structures and orders, it had the measured easy direction for 16 and the anisotropy constant within a factor of two for 10, but another order can reverse its sign. r²SCAN has no unique form for spins that can tilt. On 60 random magnets with small cells, in the DFT code but with smearing, older PAW data and coarser k-meshes, the spin–orbit part in its multicollinear form, which we trust less, differed from the projected form's by a median of 21%, and had the other sign for 6."}, "notes": ["These values belong to the calculated collinear order, which may well not be the real one, and another order would have others.", "The anisotropy field is 2K/M, the magnetic hardness is √(K/μ₀M²), and the bound on the energy product is for a coercivity as large as that field.", "The anisotropy is for 0 K, and includes the dipolar energy. We haven't tested the orbital moments against measurements.", "An element's sites are numbered as they come in the structure.", "The remaining notes are on the crystal's structure and ground state.", "Without a U, r²SCAN+rVV10 can turn an insulating sulfide or selenide with moments into a metal, as r²SCAN did GaV₄S₈ in our tests, though most such metals had no gap in HSE06 either.", "r²SCAN+rVV10 can give a metal moments that are too large, or that the real one lacks, and can choose the wrong order."], "values": {"anisotropy_constant_MJ_per_m3": 0.26, "anisotropy_energy_meV_per_magnetic_atom": 0.095, "easy_axis": "b", "hard_axis": "[1 0 0.55]", "direction_is_clear_of_the_k_point_error": true, "anisotropy_field_T": 3.0, "magnetic_hardness_parameter": 2.62, "bound_on_the_energy_product_kJ_per_m3": 9, "spin_magnetisation_T": 0.22, "orbital_moments_μB": {"spins along b": {"V1": -0.012, "V2": -0.016, "Se1": 0.006, "Se2": 0.007, "Se3": 0.007}, "spins along [−0.54 0 1]": {"V1": -0.021, "V2": -0.019, "Se1": 0.004, "Se2": 0.005, "Se3": 0.006}}}, "structure": {"cell": {"a": 5.996, "b": 3.328, "c": 5.91, "beta": 89.81}, "sites": [["V", "1a", 0, 0, 0], ["V", "1b", 0.44, 0.5, -0.0026], ["Se", "1a", 0.3033, 0, 0.7215], ["Se", "1a", 0.6418, 0, 0.2361], ["Se", "1b", 0.7985, 0.5, 0.7559], ["S", "1b", 0.1382, 0.5, 0.2417]], "relaxed_in": "r²SCAN+rVV10", "starting_structure": "a calculated one from the Open Quantum Materials Database"}, "ground_state": {"method": "r²SCAN+rVV10", "program": "dft", "energy_above_hull_meV_per_atom": 23, "magnetic_order": "ferromagnetic"}, "notes_on_the_results": {"notes": ["Spin–orbit coupling is added to the collinear state by second variation. In r²SCAN the spin moments within atomic spheres are V1 1.19, V2 1.14, Se1 −0.13, Se2 −0.12, Se3 −0.13, S −0.09 μB.", "The easiest direction is b. Spins along [−0.54 0 1] cost 0.095 meV per magnetic atom more, and along [1 0 0.55], the hardest, 0.280. The barrier between the first two is K = 0.258 MJ/m³, to within about 0.042 from the k-points and how they are summed.", "In meV per magnetic atom, the energy along [−0.54 0 1] less that along b is made of +0.072 from spin–orbit coupling in second variation with smearing, +0.014 from removing the smearing and +0.009 from the dipolar fields between the atoms (without a sample's shape). Half the change in each element's spin–orbit energy is V −0.036, Se +0.064, S +0.001. That splits what two elements cause together equally between them, and would add up to the first part if second order were exact. Here the shares add up to +0.029, which is far from it, so they are at best a rough guide to which element causes the anisotropy.", "Orbital moments are means over a site's atoms, projected on orthogonalised (Löwdin) atomic orbitals, in second variation, and positive where parallel to the atom's spin.", "The dipolar part is summed over the spin density of the run without spin–orbit coupling. It leaves out each atom's field on itself, taking an atom to be all the points that lie nearest to it. With touching spheres as the atoms, it would be +0.008 meV per magnetic atom, in place of +0.009.", "In its projected form, r²SCAN sees the spin density only along the direction that is being tested, so a tilt of the spins away from that direction has no exchange field. Symmetry lets the spins cant when they lie along some of these directions. The projected form leaves out the energy of that canting, which can exceed the whole anisotropy, and reverse its sign.", "The finest k-mesh has 9,720 points. The directions' energies are summed on it by tetrahedra, which have no smearing but converge more slowly with the k-mesh. The density, the spin and orbital moments and the elements' shares have a Gaussian smearing of 0.1 eV. The PAW data and the cutoff, of 495 eV, are the defaults of the DFT code."]}, "run_times": {"this_property": ["r²SCAN single point (6 atoms, 360 k-points, spin-polarised): 39 s on 4 vCPUs (Intel Xeon).", "NumPy and SciPy, dipolar sum over the spin density: 3 s on 4 vCPUs (Intel Xeon).", "r²SCAN single point with force-theorem magnetic anisotropy, continued from the converged state, 2 runs (6 atoms, 360 k-points, spin-polarised): 4.5 min (2,880-point k-mesh for the non-self-consistent bands) and 11 min (9,720-point k-mesh for the non-self-consistent bands) on 4 vCPUs (Intel Xeon).", "Together these used 66 vCPU-minutes."]}}